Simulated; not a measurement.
{"formula": "MgZnTe2", "space_group": "I-42d", "property": "self-trapping of a carrier as a small polaron", "of": {"carrier": "hole"}, "method": {"name": "r²SCAN+rVV10 supercell at one k-point, searched from several distortions in PBEsol, with the carrier's self-interaction avoided by taking its energy from an orbital of the distorted, neutral cell and its forces from a run with a twentieth of it, and corrected for the cell's size", "program": "VASP 6.6.1, with our DFT code for the permittivities, and pydefect 0.10.1 for the correction", "known_error": "In 34 cases in oxides and halides, of which only three were free holes, it agreed with measurement on whether a carrier traps itself."}, "notes": ["A starting distortion around a single atom was calculated for Te, and for no other element.", "The values leave out spin–orbit coupling.", "The remaining notes are on the crystal's structure and ground state.", "The gap in r²SCAN+rVV10 is typically 20 to 30% too narrow, by our tests.", "With spin–orbit coupling a gap in r²SCAN+rVV10 is usually too narrow, so it needn't be nearer the real one than the gap without."], "values": {"trapping_energy_eV": 0.0}, "structure": {"cell": {"a": 6.289, "c": 12.42}, "sites": [["Mg", "4a", 0, 0, 0], ["Zn", "4b", 0, 0, 0.5], ["Te", "8d", 0.2686, 0.25, 0.125]], "relaxed_in": "r²SCAN+rVV10", "starting_structure": "a calculated one from the Alexandria database"}, "ground_state": {"method": "r²SCAN+rVV10", "program": "our DFT code", "energy_above_hull_meV_per_atom": 16, "magnetic_order": "none"}, "notes_on_the_results": {"notes": ["The supercell has 48 atoms, and its images lie 11.7 Å apart. In that cell, at one mean-value k-point, away from Γ, VASP relaxed three starting distortions with PBEsol, and then with r²SCAN+rVV10 the lowest that stayed localised and the likeliest that didn't. In r²SCAN+rVV10, at that k-point, the undistorted cell's highest filled orbital is 87% on Te and 11% on Zn, counting only what lies within spheres about the atoms.", "No self-trapped hole was found. Held on a pair of Te that were 4.29 Å apart, it costs 0.47 eV more than a free hole at the valence-band top, and is on the verge of spreading out. So the trapping energy is given as 0. A large polaron, wider than the cell, isn't ruled out."]}, "run_times": {"this_property": ["Our DFT code, r²SCAN single point, 2 runs (8 atoms): 8 s (36 k-points) and 10 s (147 k-points) on 4 vCPUs (AMD EPYC).", "Our DFT code, r²SCAN single point with band energies, 2 runs (8 atoms, 36 k-points): 8 s (bands at 3 k-points) and 14 s (bands at 39 k-points) on 4 vCPUs (AMD EPYC).", "Our DFT code, r²SCAN DFPT Γ-point phonons, permittivity and Born charges with their ground state (8 atoms, 75 k-points, further k-points of its own for the field's response): 46 s on 16 vCPUs (AMD EPYC).", "pydefect, finite-size charge corrections, 2 runs: 3 to 4 s each on 4 vCPUs (Intel Xeon)."]}}